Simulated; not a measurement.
{"formula": "LaCoGe3", "space_group": "I4mm", "property": "the elastic constants, and the bulk, shear and Young's moduli, in HSE06+D3", "method": {"name": "small strains in HSE06, starting from the crystal as relaxed in HSE06+D3", "program": "dft", "run_in": "HSE06+D3", "as_run": ["The DFT code strained the relaxed crystal in HSE06+D3. Its stresses are corrected for a coarse k-mesh by runs of r²SCAN+rVV10. r²SCAN+rVV10 has next to no gap there, so a second coarse mesh checks that correction."], "in_general": "The crystal is relaxed in HSE06, with D3 dispersion if its ground state is in HSE06+D3 or has layers, chains or molecules, and strained slightly along each independent direction, in its magnetic order. Each cell's atoms are relaxed on a coarse k-mesh, and r²SCAN's change of stress on a fine one corrects for that, except in magnetic, correlated or nearly gapless insulators. The moduli are Hill's means at 0 K. The DFT code relaxes the crystal and each strained cell's atoms, and gives the stresses. Our own scripts combine them and fit the constants.", "caveats": ["Those differ slightly, which adds to the error of any difference between the runs, and can by itself fail a check."]}, "notes": ["The DFT code strained the relaxed crystal in HSE06+D3. Its stresses are corrected for a coarse k-mesh by runs of r²SCAN+rVV10. r²SCAN+rVV10 has next to no gap there, so a second coarse mesh checks that correction."], "structure": {"cell": {"a": 4.254, "c": 9.641}, "sites": [["La", "2a", 0, 0, 0], ["Co", "2a", 0, 0, 0.3364], ["Ge", "2a", 0, 0, 0.5697], ["Ge", "4b", 0, 0.5, 0.2438]], "relaxed_in": "HSE06+D3", "starting_structure": "a measured one from the Crystallography Open Database"}, "values": {"bulk_modulus_in_HSE06+D3_in_GPa": 122, "shear_modulus_in_HSE06+D3_in_GPa": 74, "Young's_modulus_in_HSE06+D3_in_GPa": 186}, "notes_on_the_results": {"notes": ["Elastic constants in GPa (atoms relaxed under strains of about 2%, x along a and y in the plane of a and b): C₁₁ = 227, C₁₂ = 63.2, C₁₃ = 75.7, C₃₃ = 216, C₄₄ = 71.9, C₆₆ = 77.5.", "A polycrystal, by Hill's mean: bulk modulus 122 GPa, shear modulus 74.5 GPa, Young's modulus 186 GPa, Poisson's ratio 0.25.", "With 243 k-points on the coarse mesh in place of 147, the bulk and shear moduli are 122 and 72.6 GPa, and single strains' stiffnesses move by up to 4%.", "Held at HSE06+D3's lattice and not its own, and with its atoms relaxed, r²SCAN+rVV10 gives a bulk modulus of 134 GPa and a shear modulus of 71.4 GPa."], "on_the_method": {"caveats": ["With 243 k-points on the coarse mesh in place of 147, the bulk and shear moduli are 122 and 72.6 GPa, and single strains' stiffnesses move by up to 4%."]}}, "run_times": {"this_calculation": ["r²SCAN+rVV10 relaxation in a fixed cell for the elastic constants, 5 runs (5 atoms, 16×16×16 k-mesh): from 61 s (4 steps) to 6.3 min (6 steps) on 16 vCPUs, summing to 16 min.", "HSE06+D3 relaxation in a fixed cell for the elastic constants, 4 runs (5 atoms, 147 k-points): from 2.7 min (5 steps) to 87 min (6 steps) on 16 vCPUs, summing to 96 min.", "r²SCAN+rVV10 single point for the elastic constants, 8 runs (5 atoms): from 14 s (147 k-points) to 19 s (243 k-points) on 4 vCPUs (AMD EPYC), summing to 2.2 min.", "r²SCAN+rVV10 single point for the elastic constants, 4 runs (5 atoms, 16×16×16 k-mesh): 16 to 62 s each on 16 vCPUs, summing to 2.4 min.", "HSE06+D3 single point for the elastic constants, 4 runs (5 atoms, 243 k-points): 75 to 98 s each on 16 vCPUs, summing to 5.7 min.", "Together these used 32 vCPU-hours."]}}